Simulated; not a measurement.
{"formula": "Y2Ta2C3", "space_group": "C2/m", "property": "orbital make-up of the electronic states", "method": {"name": "r²SCAN, with Löwdin's projections of the states", "program": "our DFT code", "known_error": "In our tests on 61 crystals, our DFT code and VASP agreed within 0.05 eV on a centre and 1 point on a share nine times in ten, but another choice of orbitals often changes a share by 10 to 60% of itself, and typically moves a centre by 0.1 eV, or by 0.3 for an early metal's d and 0.7 for a metal's p."}, "notes": ["Our DFT code projects the states on free atoms' orbitals, made orthogonal by Löwdin's method, and our own script averages over energy, so counts and shares are approximate.", "A shell's centre is the mean energy of the middle 80% of its filled states, over all its element's atoms, and its marks are the means around their 10% and 90% points. Its count includes its share of the bonds, so a formally empty shell has one too.", "Energies are from the Fermi level, and states are counted down to −17 eV. A shell may have gaps between its marks, so its centre is a mean and needn't be a level. Weight in a distant band can pull a mark far out, and the centre too.", "Densities of states are of both spins, and are converged to about 5%, except beside narrow peaks and in dips. Those at the Fermi level are averaged over about 0.1 eV, so beside a steep edge they take in its tail.", "The rest of the states lies in shells that aren't named, such as most elements' outer s, or in no orbital, as between the atoms. Most metals' empty p shells aren't projected on, so their neighbours' counts and shares take in part of that weight.", "The d shell of Y is wide enough to take in part of the neighbours' states, so its weight in the filled states and at the Fermi level can be too high.", "These states are calculated without spin–orbit coupling, which would split Ta 5d."], "structure": {"cell": {"a": 11.732, "b": 3.465, "c": 5.722, "beta": 109.51}, "sites": [["Y", "4i", 0.3849, 0, 0.6872], ["Ta", "4i", 0.1454, 0, 0.858], ["C", "2a", 0, 0, 0], ["C", "4i", 0.2707, 0, 0.2326]], "relaxed_in": "r²SCAN", "starting_structure": "a calculated one, made by putting other elements into a structure from the Materials Project or the Crystallography Open Database and relaxing it with the learned potential PET-OMat"}, "values": {"filled_shells": {"Y 4d": {"electrons_per_atom": 2.0, "centre_eV": null, "lower_mark_eV": null, "upper_mark_eV": -0.4}, "Ta 5d": {"electrons_per_atom": 3.7, "centre_eV": null, "lower_mark_eV": null, "upper_mark_eV": -0.5}, "C 2p": {"electrons_per_atom": 3.3, "centre_eV": -3.26, "lower_mark_eV": -4.9, "upper_mark_eV": -1.6}}, "states_at_the_fermi_level_per_eV_per_atom": 0.35, "mean_states_per_eV_per_atom_in_ranges_from_the_fermi_level": {"−1.5 to 0 eV": 0.44, "−0.3 to 0 eV": 0.36, "0 to 0.3 eV": 0.37, "0 to 1.5 eV": 0.36}, "shares_at_the_fermi_level_percent": {"Ta 5d": 48, "Y 4d": 34, "C 2p": 12, "the rest": 6}, "states_at_the_fermi_level_per_eV_per_atom_of_its_element": {"Y 4d": 0.42, "Ta 5d": 0.59, "C 2p": 0.098}}, "ground_state": {"method": "r²SCAN", "program": "our DFT code", "energy_above_hull_meV_per_atom": 28, "magnetic_order": "none"}, "notes_on_the_results": {"notes": ["Part of Y 4d lies far down, among the s bands, which pull its lower mark down to −8.7 eV, and can pull its centre too, which comes out at −2.66 eV, so neither is given as a value.", "Part of Ta 5d lies far down, among the s bands, which pull its lower mark down to −8.6 eV, and can pull its centre too, which comes out at −3.26 eV, so neither is given as a value.", "Within 1.5 eV of the Fermi level the density of states, per eV and atom and averaged over about 0.1 eV, is highest (0.71) at −0.80 eV. It stays above half of that from −1.08 to −0.18 eV. Within 1.5 eV of the Fermi level it is lowest (0.23) at −1.20 eV.", "The remaining notes are on the crystal's structure and ground state.", "Another structure of this formula, one from Alexandria in space group C2/m too but with its atoms arranged differently, lies 28 meV per atom below the crystal."]}, "run_times": {"this_property": ["Our DFT code, r²SCAN single point with density of states (7 atoms, 847 k-points, 4,800-point k-mesh for the density of states): 26 s on 16 vCPUs (AMD EPYC)."]}}